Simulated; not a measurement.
{"formula": "BiNpO4(OH)2", "space_group": "P-1", "property": "relaxed structure and formation energy", "method": {"name": "r²SCAN", "program": "dft", "known_error": "On compounds of Pa to Cm in our tests, with or without rVV10, it missed over 50 measured formation enthalpies by 0.07 to 0.08 eV per atom and 147 volumes by 2.2% on average."}, "notes": ["A learned potential took the relaxation's first steps, and DFT finished it. No distortion of lower symmetry was looked for, except any that an order of spins or orbitals brings, so the crystal may be unstable against one.", "The values with spin–orbit coupling rest on a further run, with no atom moved. All the others leave it out. With Pa to Cm we haven't tested the coupling's effect on the formation energy against measurement, and it can differ much between functionals and between programs.", "The hull is built from a list of measured and predicted phases of these elements, in the same method. Most of those were relaxed by a learned potential and then loosely by DFT, which in a few left the potential's cell as it was.", "In our tests the cohesive energies of Th to Cm missed by up to 1 eV per atom.", "Without spin–orbit coupling, which lowers free atoms of Tl, Pb, Bi and Po, the cohesive energy is too high.", "The formation energy leaves out zero-point energy, which matters with so much hydrogen.", "A label such as O1 counts that element's sites, in the structure's order.", "Our list of phases has no other structure of this formula, so none was compared.", "Neptunium has no stable isotope, so this crystal is radioactive.", "Where empty 5f levels set the gap, that in r²SCAN can be far narrower than a hybrid functional's, and we haven't tested it against measurement.", "With spin–orbit coupling a gap in r²SCAN is usually too narrow, so it needn't be nearer the real one than the gap without."], "values": {"formation_energy_eV_per_atom": -1.788, "energy_above_hull_meV_per_atom": 75, "cohesive_energy_eV_per_atom": 4.62, "band_gap_eV": 0.9, "gap_is_direct": true, "least_direct_gap_eV": 0.9, "density_g_per_cm3": 7.02, "volume_Å3_per_atom": 12.87, "magnetic_order": "none", "formation_energy_with_spin_orbit_eV_per_atom": -1.766, "band_gap_with_spin_orbit_eV": 0.73, "least_direct_gap_with_spin_orbit_eV": 0.81, "dimensions_of_bonding": 3, "is_polar": false, "nearest_neighbours_Å": {"O–H": 0.97, "Np–O": 1.91, "Bi–O": 2.32}, "neighbours": {"Bi": "6 O (2 at 2.32, 2 at 2.35 and 2 at 2.37 Å) [BiO₆ octahedron, angles 85 to 95°]", "Np": "6 O (4 at 1.91 and 2 at 2.29 Å) [NpO₆ octahedron, uneven bonds]", "O1": "1 H at 0.97 Å, 1 Np at 2.29 Å and 1 Bi at 2.32 Å", "O2": "1 Np at 1.91 Å and 1 Bi at 2.37 Å", "O3": "1 Np at 1.91 Å and 1 Bi at 2.35 Å", "H": "1 O at 0.97 Å, facing 1 O at 2.17 Å (O–H···O 140°)"}, "shortest_distances_of_other_pairs_Å": {"Bi–Np": 3.92}, "lowest_mixture_of_other_formulas": [{"formula": "Bi2NpO6", "space_group": "Pca2_1", "share_of_atoms": 0.45, "formation_energy_eV_per_atom": -2.12, "structure_is_by_analogy": true}, {"formula": "H2O", "space_group": "Cmc2_1", "share_of_atoms": 0.3, "formation_energy_eV_per_atom": -1.045, "structure_is_from": "the Materials Project"}, {"formula": "NpO3", "space_group": "I4/mcm", "share_of_atoms": 0.2, "formation_energy_eV_per_atom": -2.971, "structure_is_by_analogy": true}, {"formula": "O2", "space_group": "C2/m", "share_of_atoms": 0.05, "formation_energy_eV_per_atom": -0.028, "structure_is_from": "the Materials Project"}], "energy_above_that_mixture_meV_per_atom": 75}, "structure": {"cell": {"a": 5.141, "b": 5.314, "c": 5.985, "alpha": 63.56, "beta": 68.2, "gamma": 64.37}, "sites": [["Bi", "1a", 0, 0, 0], ["Np", "1h", 0.5, 0.5, 0.5], ["O", "2i", 0.0842, 0.7395, 0.7409], ["O", "2i", 0.2735, 0.5634, 0.2781], ["O", "2i", 0.4172, 0.1382, 0.7213], ["H", "2i", 0.0988, 0.2624, 0.2697]], "relaxed_in": "r²SCAN", "before_relaxation": {"source": "a calculated one from the Alexandria database", "space_group": "P-1", "cell": {"a": 5.248, "b": 5.464, "c": 6.006, "alpha": 63.36, "beta": 67.79, "gamma": 64.53}, "sites": [["Bi", "1a", 0, 0, 0], ["Np", "1h", 0.5, 0.5, 0.5], ["O", "2i", 0.0929, 0.7383, 0.7408], ["O", "2i", 0.2717, 0.5736, 0.2757], ["O", "2i", 0.4065, 0.148, 0.7211], ["H", "2i", 0.0871, 0.272, 0.2639]]}}, "notes_on_the_results": {"notes": ["Through its 6 O, Bi shares corners with 6 Np. Through its 6 O, Np shares corners with 6 Bi.", "The formation energy is relative to rhombohedral Bi, α-Np, O₂ molecules and H₂ molecules.", "No moments survive from a start with parallel spins.", "The band gap is direct, at the zone-boundary point k = (0.5, 0.5, 0.5). The conduction bands are as low at the zone-boundary point k = (0.5, 0.5, 0), to within 0.01 eV. Here k is in the reciprocal axes of the conventional cell.", "Spin–orbit coupling changes the gap by at most a third, and on average narrows the direct gaps by under a third of the least one, so the bands are taken not to be inverted by it."]}, "run_times": {"relaxation_and_ground_state": ["The learned potential PET-OMat, first guess at the structure, which DFT may not use (10 atoms): 9 s on 4 vCPUs (AMD EPYC).", "r²SCAN single point, 2 runs (10 atoms): 14 s (100 k-points) and 56 s (80 k-points, spin-polarised) on 4 vCPUs (Intel Xeon).", "r²SCAN single point, 3 runs (10 atoms): from 12 s (336 k-points) to 26 s (80 k-points, spin-polarised) on 16 vCPUs, summing to 54 s.", "r²SCAN relaxation (10 atoms, 150 k-points, 9 steps): 20 s on 16 vCPUs (AMD EPYC).", "r²SCAN single point with band energies, 2 runs (10 atoms, 180 k-points): 8 s (bands at 67 k-points) and 33 s (bands at 546 k-points) on 16 vCPUs (Intel Xeon).", "r²SCAN single point with band energies (10 atoms, 180 k-points, bands at 15 k-points): 32 s on 4 vCPUs (Intel Xeon).", "r²SCAN+SOC single point with band energies, 2 runs (10 atoms, 100 k-points): 14 s (bands at 13 k-points) and 2.9 min (with a search for the band edges over many further k-points) on 16 vCPUs.", "Together these used 88 vCPU-minutes."]}}